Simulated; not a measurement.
{"formula": "Ge3Sb4O12", "space_group": "I-43d", "property": "vacancy", "of": {"defect": "O vacancy", "charge": 0}, "method": {"name": "r²SCAN supercell, relaxed in a fixed cell", "program": "dft", "known_error": "In 25 pure metals the vacancy's energy was 0.3 eV from the measured one on average and up to 1.1 eV off, and O's in twelve oxides 0.8 eV and up to 1.9; no alloy or metallic compound was checked, and of magnetic compounds only two oxides, whose O vacancies were 0.3 and 0.9 eV too high."}, "notes": ["It is in a supercell of 76 atoms that repeats every 10.6 Å.", "In the compound the chemical potential of O is at most its element's, and wherever it is lower, the vacancy costs less by as much.", "Only the neutral defect was calculated, though in a crystal with a gap a charged one may cost less.", "The values leave out spin–orbit coupling.", "The remaining notes are on the crystal's structure and ground state.", "The gap in r²SCAN is typically 20 to 30% too narrow, by our tests."], "structure": {"cell": {"a": 10.553}, "sites": [["Ge", "12a", 0.375, 0, 0.25], ["Sb", "16c", 0.0979, 0.0979, 0.0979], ["O", "48e", 0.0337, 0.1189, 0.6786]], "relaxed_in": "r²SCAN", "starting_structure": "a calculated one from the Materials Project"}, "values": {"formation_energy_with_its_atom_put_in_its_element_eV": 3.54, "the_same_with_no_atom_moved_eV": 4.2, "element_as": "O₂ molecules", "change_of_net_moment_muB": 0.0}, "ground_state": {"method": "r²SCAN", "program": "dft", "energy_above_hull_meV_per_atom": 8, "magnetic_order": "none"}, "notes_on_the_results": {"notes": ["Relaxing moves the nearest atoms: 1 Ge by 0.25 Å inwards; 1 Sb by 0.27 Å inwards. The only distance that shortens by 0.4 Å or more, to under 3.6 Å, is Ge–Sb, from 3.49 to 2.93 Å.", "The crystal's gap in r²SCAN is 4.01 eV, and the vacancy leaves 2.0 empty states in it, about 3.6 eV above the valence band. Further empty levels lie down to about 0.1 eV under the conduction band, and its filled levels lie up to about 0.3 eV above the valence band, so any electrons that it frees lie there or lower.", "A learned potential (PET-OMat) gave DFT its first guess, and found no other low minimum by pushing the atoms around this vacancy."]}, "run_times": {"this_property": ["The learned potential PET-OMat, relaxations of a supercell with a vacancy (75 atoms, 1 defect position): 48 s on 16 vCPUs (Intel Xeon).", "r²SCAN relaxation in a fixed cell, 2 runs (4 k-points, 6 steps): 21 s (75 atoms) and 22 s (76 atoms) on 16 vCPUs (AMD EPYC).", "r²SCAN single point, 4 runs (75 atoms): from 15 s (4 k-points) to 57 s (3×3×3 k-mesh) on 16 vCPUs (AMD EPYC), summing to 2.0 min.", "r²SCAN single point, 2 runs (38 atoms): 11 s (2×2×2 k-mesh) and 25 s (54 k-points) on 4 vCPUs (AMD EPYC).", "Together these used 59 vCPU-minutes.", "Its runs, timed or not, include those on the perfect crystal, but not any shared ones behind its element's energy."]}}